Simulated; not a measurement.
{"formula": "RhAs2", "space_group": "P2_1/c", "property": "Seebeck coefficient against doping and temperature", "of": {"carriers": "holes"}, "method": {"name": "Boltzmann equation at a constant relaxation time, on r²SCAN's bands with spin–orbit coupling", "program": "Our DFT code and BoltzTraP2 26.3.1", "known_error": "In our tests on 18 doped crystals with gaps under 1 eV in r²SCAN, it missed 76 measured coefficients by 24 μV/K in the median, and nine in ten by under 100."}, "notes": ["BoltzTraP2 interpolated the bands from 684 k-points that symmetry leaves distinct, and misses further points near the edges by about 3 meV.", "The undoped values hang on the gap, and the coefficient above all on the assumption that electrons and holes have the same relaxation time. At 300 K they hold only for a perfect crystal, since a real one's defects can outnumber so few carriers.", "Each mass is that of one parabolic band with as many holes and the same conductivity or Seebeck coefficient. Those are of the holes alone, and count the undoped crystal's own among them.", "The values without an axis are for grains of all orientations side by side. In so low a symmetry the axes are the conductivity's principal ones, which are found anew at each doping and temperature.", "While one sign of carrier conducts, the coefficient depends on how the relaxation time changes with energy, and not on its length. The second set of values has scattering in proportion to the density of states, which in doped crystals missed measurements by more, nearly always falling short, and sometimes had the wrong sign.", "Doping only moves the Fermi level in the static crystal's bands, which is crude at 10²¹ per cm³. Phonon drag and polarons are left out, and whether the crystal can be so doped or so heated isn't calculated."], "caution": "Some of these results are doubtful; see the notes after them.", "structure": {"cell": {"a": 6.092, "b": 6.106, "c": 6.178, "beta": 114.17}, "sites": [["Rh", "4e", 0.2278, 0.0009, 0.2114], ["As", "4e", 0.1614, 0.1291, 0.8182], ["As", "4e", 0.3434, 0.6274, 0.1311]], "relaxed_in": "r²SCAN", "starting_structure": "a calculated one from the Materials Project"}, "values": {"net_doping_per_cm3": [1e+18, 1e+19, 1e+20, 1e+21], "seebeck_coefficient_microvolt_per_K": {"300 K": [492, 304, 162, 52], "600 K": [192, 406, 253, 95], "900 K": [81, 159, 284, 129]}, "seebeck_coefficient_with_scattering_by_density_of_states_microvolt_per_K": {"300 K": [385, 197, 70, 19], "600 K": [171, 295, 151, 42], "900 K": [124, 165, 196, 66]}, "seebeck_coefficient_by_axis_microvolt_per_K": {"best conducting": {"300 K": [477, 288, 143, 43], "600 K": [292, 390, 226, 82], "900 K": [133, 196, 265, 117]}, "second": {"300 K": [521, 333, 187, 58], "600 K": [108, 423, 279, 102], "900 K": [33, 121, 299, 137]}, "third": {"300 K": [525, 339, 198, 62], "600 K": [89, 429, 288, 106], "900 K": [53, 138, 304, 138]}}, "conductivity_over_relaxation_time_1e18_per_ohm_m_s": {"300 K": [0.058, 0.58, 6.0, 57], "600 K": [0.21, 0.62, 5.8, 52], "900 K": [1.7, 1.8, 5.5, 46]}, "conductivity_over_relaxation_time_by_axis_1e18_per_ohm_m_s": {"best conducting": {"300 K": [0.12, 1.2, 11, 71], "600 K": [0.3, 1.0, 9.1, 64], "900 K": [2.1, 2.4, 7.7, 56]}, "second": {"300 K": [0.032, 0.33, 3.8, 50], "600 K": [0.17, 0.45, 4.4, 46], "900 K": [1.5, 1.6, 4.7, 41]}, "third": {"300 K": [0.026, 0.26, 3.2, 49], "600 K": [0.16, 0.39, 3.9, 45], "900 K": [1.4, 1.4, 4.2, 40]}}, "undoped_seebeck_coefficient_microvolt_per_K": {"300 K": -12, "600 K": 72, "900 K": 72}, "undoped_seebeck_coefficient_with_scattering_by_density_of_states_microvolt_per_K": {"300 K": -106, "600 K": 89, "900 K": 118}, "undoped_seebeck_coefficient_by_axis_microvolt_per_K": {"best conducting": {"300 K": 271, "600 K": 198, "900 K": 125}, "second": {"300 K": -416, "600 K": -20, "900 K": 23}, "third": {"300 K": -82, "600 K": -45, "900 K": 43}}, "undoped_conductivity_over_relaxation_time_1e18_per_ohm_m_s": {"300 K": 0.00098, "600 K": 0.2, "900 K": 1.7}, "undoped_conductivity_over_relaxation_time_by_axis_1e18_per_ohm_m_s": {"best conducting": {"300 K": 0.0013, "600 K": 0.26, "900 K": 2.1}, "second": {"300 K": 0.00082, "600 K": 0.17, "900 K": 1.5}, "third": {"300 K": 0.00077, "600 K": 0.15, "900 K": 1.3}}, "undoped_carriers_of_each_sign_per_cm3": {"300 K": 8100000000000000.0, "600 K": 2e+18, "900 K": 1.9e+19}, "fermi_level_below_the_valence_band_top_eV": {"300 K": [-0.07, -0.01, 0.08, 0.25], "600 K": [-0.17, -0.1, 0.04, 0.23], "900 K": [-0.17, -0.15, -0.03, 0.2]}, "conductivity_mass_in_electron_masses": {"300 K": [0.48, 0.48, 0.47, 0.5], "600 K": [0.48, 0.48, 0.49, 0.55], "900 K": [0.53, 0.53, 0.54, 0.61]}, "seebeck_mass_in_electron_masses": {"300 K": [0.99, 1.1, 1.5, 1.8], "600 K": [1.5, 1.5, 1.6, 1.7], "900 K": [1.6, 1.6, 1.7, 1.7]}, "highest_power_factor_over_relaxation_time_1e10_W_per_m_K2_s": {"300 K": 21, "600 K": 54, "900 K": 80}, "doping_at_that_power_factor_per_cm3": {"300 K": 4e+20, "600 K": 5e+20, "900 K": 6e+20}, "seebeck_coefficient_at_that_power_factor_microvolt_per_K": {"300 K": 93, "600 K": 141, "900 K": 162}, "with_a_coefficient_of_at_least_100_microvolt_per_K": {"highest_power_factor_over_relaxation_time_1e10_W_per_m_K2_s": {"300 K": 21}, "doping_at_that_power_factor_per_cm3": {"300 K": 3e+20}, "seebeck_coefficient_at_that_power_factor_microvolt_per_K": {"300 K": 102}}, "gap_of_these_bands_eV": 0.39}, "ground_state": {"method": "r²SCAN", "program": "our DFT code", "energy_above_hull_meV_per_atom": 0, "magnetic_order": "none"}, "notes_on_the_results": {"notes": ["The undoped crystal's own electrons and holes change the coefficient by 10 μV/K or more up to 10¹⁹ per cm³ at 600 K and up to 10²⁰ at 900 K, and the second set's often at heavier doping and lower temperature too. Those values hang on the gap, and on giving electrons and holes the same relaxation time. r²SCAN usually makes a gap too narrow. HSE06 gives these bands a gap of 0.68 eV.", "The bands have a gap of 0.39 eV, against a gap of 0.43 eV without spin–orbit coupling.", "Within 0.3 eV of their top, the valence bands have maxima at the zone-boundary point k = (0.5, 0, 0) (one valley), at a point near k = (0.5, 0.37, 0) (2 valleys, 0.07 eV lower), at a point near k = (0.39, 0.5, −0.57) (2 valleys, 0.08 eV lower), at a point near k = (0.39, 0.5, −0.57) (2 valleys, 0.12 eV lower) and further off at other points. Here k is in the reciprocal axes of the conventional cell. Valleys with a barrier of under 15 meV between them count as one.", "The highest power factor is sought among the dopings of 10¹⁷ to 10²¹ per cm³ that give the coefficient the carriers' own sign, and leave the Fermi level within 0.5 eV of the gap. At 300 K its coefficient is under 100 μV/K in size, so the carriers' own conduction of heat would leave a poor thermoelectric.", "The remaining notes are on the crystal's structure and ground state.", "An estimate puts this formula's other structure higher. It rests on a stored DFT result in ABINIT's r²SCAN, shifted by a fit to the scale of our DFT code's r²SCAN. Only the shift depends on a structure that a learned potential relaxed.", "In r²SCAN, a gap as narrow as this crystal's is often half the real one, or less."]}, "run_times": {"this_property": ["Our DFT code, r²SCAN+SOC single point with band energies, 6 runs (12 atoms, 96 k-points): from 30 s (bands at 60 k-points) to 56 s (bands at 145 k-points) on 16 vCPUs (AMD EPYC), summing to 4.2 min.", "BoltzTraP2, band interpolation and Boltzmann transport (12 atoms, 9 bands, 684 irreducible k-points): 23 s on 4 vCPUs (AMD EPYC).", "BoltzTraP2, band interpolation and search for valleys (12 atoms, 9 bands, 684 irreducible k-points): 19 s on 4 vCPUs (AMD EPYC).", "Together these used 71 vCPU-minutes."]}}